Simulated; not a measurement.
{"formula": "Rb2KInF6", "space_group": "I4/m", "property": "orbital make-up of the electronic states", "method": {"name": "r²SCAN, with Löwdin's projections of the states", "program": "our DFT code", "known_error": "In our tests on 61 crystals, our DFT code and VASP agreed within 0.05 eV on a centre and 1 point on a share nine times in ten, but another choice of orbitals often changes a share by 10 to 60% of itself, and typically moves a centre by 0.1 eV, or by 0.3 for an early metal's d and 0.7 for a metal's p."}, "notes": ["Our DFT code projects the states on free atoms' orbitals, made orthogonal by Löwdin's method, and our own script averages over energy, so counts and shares are approximate.", "A shell's centre is the mean energy of the middle 80% of its filled states, over all its element's atoms, and its marks are the means around their 10% and 90% points. Its count includes its share of the bonds, so a formally empty shell has one too.", "What a shell has below the lowest energy that is counted, as in the 2s bands of N, O and F, is left out, so its count can be short.", "Energies are from the valence-band top, and states are counted down to −12 eV, or −17 for Rb 4p, K 3p and In 5s. A shell may have gaps between its marks, so its centre is a mean and needn't be a level. Weight in a distant band can pull a mark far out, and the centre too.", "The shares of the highest filled and the lowest empty state are means over any states that are degenerate with them. Those within 0.3 eV can differ, since a flatter band nearby can outweigh that state.", "These states are calculated without spin–orbit coupling, which would split In 5p and Rb 4p.", "The remaining notes are on the crystal's structure and ground state.", "The gap of a halide in r²SCAN is typically 25 to 35% too narrow, by our tests."], "caution": "Some of these results are doubtful; see the notes after them.", "structure": {"cell": {"a": 6.35, "c": 9.264}, "sites": [["Rb", "4d", 0, 0.5, 0.25], ["K", "2a", 0, 0, 0], ["In", "2b", 0, 0, 0.5], ["F", "4e", 0, 0, 0.2748], ["F", "8h", 0.2148, 0.3396, 0]], "relaxed_in": "r²SCAN", "starting_structure": "a measured one from the Crystallography Open Database"}, "values": {"filled_shells": {"Rb 4p": {"electrons_per_atom": 6.0, "centre_eV": -6.89, "lower_mark_eV": -7.0, "upper_mark_eV": -6.8}, "K 3p": {"electrons_per_atom": 6.0, "centre_eV": -8.93, "lower_mark_eV": -9.0, "upper_mark_eV": -8.9}, "In 5s": {"electrons_per_atom": 0.4, "centre_eV": -3.3, "lower_mark_eV": -3.4, "upper_mark_eV": -3.2}, "In 5p": {"electrons_per_atom": 0.5, "centre_eV": -1.77, "lower_mark_eV": -3.7, "upper_mark_eV": -1.4}, "F 2p": {"electrons_per_atom": 5.7, "centre_eV": -0.69, "lower_mark_eV": -2.1, "upper_mark_eV": -0.1}}, "shares_within_0.3_eV_of_the_valence_band_top_percent": {"F 2p": 97, "the rest": 3}, "shares_within_0.3_eV_of_the_conduction_band_bottom_percent": {"In 5s": 18, "F 2p": 9, "the rest": 73}, "shares_of_the_highest_filled_state_percent": {"F 2p": 94, "the rest": 6}, "shares_of_the_lowest_empty_state_percent": {"In 5s": 16, "F 2p": 7, "the rest": 77}}, "ground_state": {"method": "r²SCAN", "program": "our DFT code", "energy_above_hull_meV_per_atom": 0, "magnetic_order": "none"}, "notes_on_the_results": {"notes": ["The highest energy at which Rb 4p holds most of the states is −6.79 eV, and the next band begins 3.35 eV above that. The highest energy at which K 3p holds most of the states is −8.84 eV, and the next band begins 1.80 eV above that.", "The rest of the states lies in shells that aren't named, such as most elements' outer s, or in no orbital, as between the atoms. At the conduction-band bottom it is so large that the named shells are a poor description. Most metals' empty p shells aren't projected on, so their neighbours' counts and shares take in part of that weight."]}, "run_times": {"this_property": ["Our DFT code, r²SCAN single point with density of states (10 atoms, 6×6×6 k-mesh, 12×12×12 k-mesh for the density of states): 16 s on 16 vCPUs (AMD EPYC)."]}}